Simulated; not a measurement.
{"formula": "V2Ga5", "space_group": "P4/mbm", "property": "phonon-limited electrical resistivity", "method": {"name": "An attempt at harmonic phonons and their coupling to each spin's electrons by linear response in PBEsol, without spin–orbit coupling", "program": "dft", "known_error": "It leaves out magnons and disorder of the spins, and in our tests it gave 0.24 to 0.79 times the measured resistivities of seven magnets that are ordered at 300 K, and Fe's current a polarisation of 21%, against 77% measured in a film (arXiv:2412.20531)."}, "notes": ["It's in PBEsol since we don't run r²SCAN's linear response on magnets."], "caution": "The crystal's structure or ground state is in some doubt; see the notes after the results.", "structure": {"cell": {"a": 8.952, "c": 2.699}, "sites": [["V", "4g", 0.1797, 0.6797, 0], ["Ga", "2c", 0, 0.5, 0.5], ["Ga", "8j", 0.06, 0.2038, 0.5]], "relaxed_in": "r²SCAN", "starting_structure": "a measured one from the Crystallography Open Database"}, "values": {"resistivity_300K_microohm_cm": null}, "ground_state": {"method": "r²SCAN", "program": "dft", "energy_above_hull_meV_per_atom": 0, "magnetic_order": "antiferromagnetic"}, "notes_on_the_results": {"notes": ["No value is given. PBEsol loses its moments, so the response would be of another state than the ground state's. Either state may be the real one.", "The remaining notes are on the crystal's structure and ground state.", "Only some starts reach its moments, and DFT often gives such a metal moments that the real one lacks, so this one's may not be real."]}, "run_times": {"this_property": ["PBEsol single point (28 atoms, 24 k-points, spin-polarised): 35 s on 4 vCPUs (AMD EPYC).", "PBEsol single point, 2 runs (28 atoms, 250 k-points): 11 s and 30 s (spin-polarised) on 16 vCPUs (AMD EPYC).", "PBEsol relaxation (28 atoms, 90 k-points, spin-polarised, 6 steps): 32 s on 16 vCPUs (AMD EPYC).", "Together these used 22 vCPU-minutes."]}}